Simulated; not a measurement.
{"formula": "Rb5LiO2Te", "space_group": "P4/mmm", "property": "point defect", "of": {"defect": "Te vacancy"}, "method": {"name": "HSE06 supercell at one k-point, with the atoms held where r²SCAN+rVV10 left them after a search in PBEsol, and corrected for its size", "program": "VASP 6.6.1, with our DFT code for the band gap and the permittivities, and pydefect 0.10.1 for the correction", "known_error": "Seven anion vacancies' levels were 0.5 eV from measured ones on average."}, "notes": ["Charges from +2 to 0 were calculated, in a supercell of 54 atoms whose images lie 12.3 Å apart. There, at one mean-value k-point, away from Γ, VASP relaxed six defect structures with PBEsol, and then, with r²SCAN+rVV10, the best at each charge that the defect held. A relaxation stops, often at its first step in the second functional, once it is predicted to gain under 4 meV more in the first or 8 meV in the second, and that gain is counted. One that runs out of steps may have up to 50 meV left. The size correction (after Kumagai and Oba) uses a static permittivity of 7.4 to 7.7 by axis.", "VASP then ran HSE06 on three of the defect's structures and on the perfect cell, with the atoms held. Those are the states that were stable in r²SCAN or might become so, and the hybrid hasn't tested any other charge. The valence-band top is the perfect cell's highest level, moved by r²SCAN's step from its k-point to the true top, and the gap of 2.0 eV is HSE06's by our DFT code. These values leave out spin–orbit coupling, which hardly changes the ground state's gap.", "The remaining notes are on the crystal's structure and ground state.", "Without spin–orbit coupling, a narrow gap in r²SCAN+rVV10 of a compound of Sb, Te, Hg or Tl can be too wide as well as too narrow."], "caution": "Some of these results are doubtful; see the notes after them.", "structure": {"cell": {"a": 5.541, "c": 9.422}, "sites": [["Rb", "1a", 0, 0, 0], ["Rb", "4i", 0, 0.5, 0.2624], ["Li", "1b", 0, 0, 0.5], ["O", "2g", 0, 0, 0.3127], ["Te", "1c", 0.5, 0.5, 0]], "relaxed_in": "r²SCAN+rVV10", "starting_structure": "a calculated one from the Alexandria database"}, "values": {"host_band_gap_eV": 1.95, "stable_charges": [2, 1, 0], "further_charges_may_be_stable": true, "transition_levels": [{"charges": "+2/+1", "above_valence_band_eV": 0.73, "below_conduction_band_eV": 1.22}, {"charges": "+1/0", "above_valence_band_eV": 1.53, "below_conduction_band_eV": 0.43}]}, "ground_state": {"method": "r²SCAN+rVV10", "program": "our DFT code", "energy_above_hull_meV_per_atom": 41, "magnetic_order": "none"}, "notes_on_the_results": {"notes": ["As the Fermi level rises through the gap, the defect's charge goes from +2 to +1, then 0. (+2/+1) lies 0.73 eV above the valence-band top and 1.22 eV below the conduction-band bottom. (+1/0) lies 1.53 eV above the valence-band top and 0.43 eV below the conduction-band bottom. No negative state was found to be stable in the gap.", "Counting from the valence-band top, the study from r²SCAN+rVV10's energies, in the same gap, has (+2/+1) at 0.57 eV; (+1/0) at 1.42 eV. Not all of that study's levels are settled.", "At a charge of +2, its 12 nearest Rb (at first 3.71 to 3.92 Å away) move about 0.25 Å outwards. At a charge of +1, with one unpaired electron, its 12 nearest Rb (at first 3.71 to 3.92 Å away) move about 0.1 Å outwards. At a charge of 0, its 12 nearest Rb (at first 3.71 to 3.92 Å away) move about 0.1 Å outwards.", "No run was made at a negative charge, since the search stops where PBEsol shows no level of the defect's own for more electrons, so such a state isn't ruled out."]}, "run_times": {"this_property": ["Our DFT code, r²SCAN single point, 2 runs (9 atoms): 4 s (36 k-points) and 12 s (128 k-points) on 4 vCPUs.", "Our DFT code, r²SCAN single point with band energies, 3 runs (9 atoms): from 4 s (36 k-points, bands at 13 k-points) to 14 s (64 k-points, bands at 4 k-points) on 4 vCPUs, summing to 32 s.", "Our DFT code, HSE06 single point with band energies (9 atoms, 75 k-points, bands at 1 k-point): 70 s on 16 vCPUs (Intel Xeon).", "Our DFT code, r²SCAN DFPT Γ-point phonons, permittivity and Born charges with their ground state (9 atoms, 72 k-points, further k-points of its own for the field's response): 58 s on 16 vCPUs (AMD EPYC).", "pydefect, finite-size charge corrections, 8 runs: 2 to 4 s each on 4 vCPUs, summing to 23 s.", "Its runs, timed or not, include those on the perfect crystal, and the semilocal search for the defect's structures."]}}